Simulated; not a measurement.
{"film": "amorphous In–Ga oxide (In:Ga = 3:1)", "defect": "an oxygen vacancy", "method": "Plane-wave PAW DFT in VASP 6.6.1, with the potentials In_d, Ga_d_GW, Zn, O and H, at 450 eV, in a periodic amorphous cell of about 72 metal atoms, made self-consistent at the one k-point (¼, ¼, ¼). Each run begins with a rough one in PBEsol, which in a charged cell gives a BRMIX warning, as it starts from neutral atoms. Every run is a single point at a structure that r²SCAN relaxed in our DFT code, in a cell that a learned potential had quenched. A defect's structure is a minimum from a search about one site. It needn't be the lowest there, nor its charge the stable one. The cell has one defect for about 100 O, and a uniform background cancels any charge. Its O are matched to the perfect film's by the least movement, which also names any vacant site, and a distance from the defect is from the nearest of that site and its H. r²SCAN and LAK are meta-GGAs, and HSE06 is a screened hybrid. A shift is a core electron's binding energy, as XPS sees it, less its element's mean in the perfect cell. An initial-state shift has no hole, and is that of the depth of r²SCAN's 1s level, for the metals too. A shift with the hole comes from the cost in total energy of taking an electron from one atom's O 1s, In 3d, Ga 2p or Zn 2p shell and out of the cell, while the valence electrons relax, without spin, and the atoms and the other core electrons are held. That cost less the 1s level's depth is set against its mean over eight O, or two atoms of that metal, drawn at random from the perfect cell, and the difference is added to the initial-state shift. A defect's cell is aligned with the perfect one on the levels of the half of the atoms that lie furthest from the defect. The atoms described are any hydroxyl's O, the nearest metal to any H on metal and, where electrons are trapped, the nearby metal or pair of metals whose spheres gain most s electrons in r²SCAN. Beside an H, those must also match the metals that hold the electrons in our DFT code. If that leaves no O or no metal, the most changed one is added, which is that within 4 Å whose 1s level the defect moves most, up or down. In, Ga and Zn count as bonded to O within 2.65, 2.35 and 2.5 Å, and to H within 2.45, 2.2 and 2.25, and H to O within 1.3.", "film's_making": "The film is modelled by 8 cubic, periodic and stoichiometric cells of 180 atoms, with no surface and no hydrogen of their own. A learned potential cooled each from a melt, at 10 K/ps from 1,900 to 700 K, at no pressure. r²SCAN relaxed the cells to zero pressure, though a cube keeps a shear stress of about 1 GPa, and aged them: it put a vacancy (neutral, and +2) or a proton at each O, or a hydride beside each metal atom, relaxed, undid that and relaxed again, and kept any form that was over 0.04 eV lower with no O–O or metal–metal bond. A wider search can still find lower ones. A sputtered or ALD film isn't made so, and its structure may differ.", "known_errors": "An initial-state shift can have the wrong sign beside a defect: in our first 450 or so defects, r²SCAN's hole added 0.4 to 1.0 eV at a hydroxyl, and took 0.3 to 1.0 eV from a metal with trapped electrons, 0.2 ± 0.1 from a hydride's metal and 0.1 ± 0.2 from an O beside a vacancy. Beside a charged defect that was alone, with no free carriers, the shifts would be roughly 0.2 eV higher for each positive charge and lower for each negative one, which can be 100% of them, and that isn't added. The few drawn atoms leave the zero of the shifts with a hole unsure by about 0.04 eV, or 8% of a shift of 0.5 eV. In five defects' cells, a cutoff of 600 eV or four k-points moved r²SCAN's shifts by at most 0.01 eV, or 2% of their mean size. Between gases, such shifts were within about 5% of those of PySCF with all electrons, though each metal had only two or three gases. No larger cell was tried, and no second code has repeated a film.", "lab_check": "Against hydroxyls' measured O 1s shifts in eight crystalline hydroxides and oxyhydroxides, r²SCAN's were 14% (0.16 eV) off on average, mostly too small, which passes our bar of 25%. LAK's and HSE06's were 12% off. In amorphous InGaZnO₄, ZnGa₂O₄ and ZnAl₂O₄, seven separations of O 1s from a metal's line, less the same in that metal's own oxide, were 92% (0.23 eV) off in r²SCAN, which misses that bar, though the sources themselves scatter by 0.1 to 0.3 eV. The shifts of metal–metal bonds in GaSe and InSe had the right sign and were 33% too small, but are too few for a test. No shift at a vacancy or a hydride was checked.", "series": "XPS shifts: oxygen vacancies in amorphous In–Ga oxide (In:Ga = 3:1)", "cell": {"name": "cell 1, site 148", "atoms_with_no_defect": "In54 Ga18 O108", "side_Å": 13.27, "film's_density_g/cm³": 6.51}, "charge": "0", "metals_about_the_vacant_site_in_the_perfect_film": "InGa2", "atoms_within_4_Å_of_the_defect_or_described_below,_by_their_numbers_in_this_cell,_xyz_in_Å": "the vacant site: 0.00 0.00 0.00; Ga 60: 1.78 -0.01 0.90; In 37: -0.54 0.99 1.68; O 142: 0.08 1.43 -2.01; O 147: 1.83 -1.87 0.07; Ga 63: -0.50 -0.21 -2.63; O 126: 2.70 0.77 -0.53; O 149: -2.13 2.00 0.56; O 115: -1.38 -1.80 -2.01; Ga 58: 1.80 2.08 -1.68; O 74: 1.09 -1.13 -2.89; O 75: -3.31 -0.39 0.84; O 97: 2.05 1.46 2.34; In 16: -3.16 -1.03 -1.14; O 111: -2.39 0.56 -2.52; In 19: 0.52 -3.35 1.02; O 125: 0.47 -2.08 2.83; O 108: -1.73 0.20 3.27; In 0: -2.46 2.37 -1.44; O 172: -1.56 -3.36 0.45; O 77: 3.00 -0.94 2.19; In 26: 2.12 -2.64 -1.90; O 104: -0.70 2.87 2.61; O 162: 2.08 3.38 -0.31", "about_this_form": ["In r²SCAN this form's highest filled level lies 0.3 to 0.7 eV under the conduction edge. "], "atoms": [{"line": "O 1s of atom 115", "is": "the most changed O within 4 Å", "neighbours_(and_how_many_O_each_metal_has)": "Ga at 1.91 Å (5 O), Ga at 1.93 Å (5 O), In at 2.13 Å (5 O)", "from_the_defect_Å": 3.03, "in_the_perfect_film": "Ga at 1.92 Å (5 O), Ga at 1.95 Å (5 O), In at 2.11 Å (5 O)", "moved_from_there_Å": 0.05, "initial-state_shift_in_r²SCAN_eV": -0.04, "of_which_the_change_from_the_perfect_film_eV": 0.26, "shift_with_the_hole_eV": {"r²SCAN": 0.05, "LAK": 0.05, "HSE06": 0.05}}, {"line": "In 3d of atom 37", "is": "a metal with a share of the trapped electrons", "neighbours": "O at 2.10, 2.14 and 2.19 Å; nearest metal Ga at 2.64 Å", "from_the_defect_Å": 2.02, "in_the_perfect_film": "O at 2.08, 2.10, 2.13, 2.14 and 2.19 Å; nearest metal Ga at 2.97 Å", "moved_from_there_Å": 0.23, "s_electrons_gained_in_r²SCAN": 0.18, "initial-state_shift_in_r²SCAN_eV": 0.03, "of_which_the_change_from_the_perfect_film_eV": 0.28, "shift_with_the_hole_eV": {"r²SCAN": -0.51, "LAK": -0.57, "HSE06": -0.59}}, {"line": "Ga 2p of atom 60", "is": "a metal with a share of the trapped electrons", "neighbours": "O at 1.87, 2.00, 2.04 and 2.08 Å; nearest metal In at 2.64 Å", "from_the_defect_Å": 1.99, "in_the_perfect_film": "O at 1.87, 1.91, 1.93, 1.93 and 2.12 Å; nearest metal In at 2.97 Å", "moved_from_there_Å": 0.29, "s_electrons_gained_in_r²SCAN": 0.07, "initial-state_shift_in_r²SCAN_eV": 0.17, "of_which_the_change_from_the_perfect_film_eV": 0.25, "shift_with_the_hole_eV": {"r²SCAN": -0.32, "LAK": -0.38, "HSE06": -0.35}}], "other_atoms_within_4_Å": {"columns": "the atom (and its neighbours), its distance from the defect in Å, its initial-state shift in r²SCAN, and the change in that from the perfect film, in eV", "rows": ["O 142 (Ga2, was InGa2) 2.47 -0.47 0.19", "O 147 (In3Ga) 2.62 0.14 -0.05", "Ga 63 (5 O) 2.68 -0.06 0.25", "O 126 (Ga3) 2.85 -0.10 -0.14", "O 149 (In4) 2.97 0.04 0.13", "Ga 58 (5 O) 3.22 -0.23 -0.02", "O 74 (In2Ga) 3.29 -0.27 0.03", "O 75 (In2Ga) 3.44 -0.23 0.03", "O 97 (In2Ga) 3.44 -0.46 -0.22", "In 16 (5 O) 3.52 0.06 0.07", "O 111 (In3Ga) 3.52 0.26 0.01", "In 19 (6 O) 3.54 0.44 -0.12", "O 125 (In2Ga) 3.54 0.36 -0.14", "O 108 (In3) 3.70 -0.21 -0.01", "In 0 (5 O) 3.71 0.08 0.27", "O 172 (In2Ga) 3.73 -0.11 0.05", "O 77 (In2Ga2) 3.83 0.56 -0.10", "In 26 (6 O) 3.88 0.35 0.15", "O 104 (In2Ga) 3.94 -0.81 0.08", "O 162 (In2Ga) 3.98 -0.38 -0.07"]}, "initial-state_shifts_in_r²SCAN_of_the_cell's_107_O": {"mean_change_from_the_perfect_film_of_the_15_within_4_Å_eV": 0.0, "greatest_eV": {"here": 0.99, "at_the_same_sites_in_the_perfect_film": 1.23}, "number_over_+0.8_eV": {"here": 4, "at_the_same_sites_in_the_perfect_film": 3}}, "mean_seconds_for_one_hole_on_16_vCPUs,_with_the_last_two_starting_from_r²SCAN's_orbitals": {"the start in PBEsol": 294, "r²SCAN": 374, "LAK": 559, "HSE06": 2399}, "run_times": ["r²SCAN ground state, with core levels and field gradients, in VASP, 2 runs (179 to 180 atoms): 640 to 720 s each on 16 vCPUs (Intel Xeon).", "single points with a core hole in r²SCAN, then LAK, then HSE06, in VASP, 3 runs (179 atoms): 2,213 to 5,195 s each on 16 vCPUs (AMD EPYC, Intel Xeon).", "LAK ground state, with core levels and field gradients, in VASP (179 atoms): 809 s on 16 vCPUs (Intel Xeon).", "HSE06 ground state, with core levels and field gradients, in VASP (179 atoms): 3,079 s on 16 vCPUs (Intel Xeon)."]}